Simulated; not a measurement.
{"formula": "ScAl3", "space_group": "Pm-3m", "property": "Bader charges", "method": {"name": "r²SCAN, with Bader's analysis of the density", "program": "our DFT code", "known_error": "In our tests on over 100 crystals, our DFT code's and VASP's mean charges of an element differed by 0.01 e in the median, and by about 0.3 e at most, in perchlorates, where our DFT code's match a calculation with all the electrons."}, "notes": ["A Bader charge is not an oxidation state: in a salt it's usually smaller, and in an alloy it also counts how the atoms share the space.", "Our own script averages the atoms' charges, and gives any maximum of the density on a bond between two like atoms of a non-metal or metalloid to those atoms.", "Electrons between the atoms, as in an electride, count as an atom's unless the density has a maximum there."], "caution": "The crystal's structure or ground state is in some doubt; see the notes after the results.", "structure": {"cell": {"a": 4.086}, "sites": [["Sc", "1a", 0, 0, 0], ["Al", "3c", 0, 0.5, 0.5]], "relaxed_in": "r²SCAN", "starting_structure": "a calculated one from the Materials Project"}, "values": {"mean_charges_e": {"Sc": 1.26, "Al": -0.42}, "mean_basin_volumes_Å3": {"Sc": 11.5, "Al": 18.9}}, "ground_state": {"method": "r²SCAN", "program": "our DFT code", "energy_above_hull_meV_per_atom": 0, "magnetic_order": "none"}, "notes_on_the_results": {"notes": ["The remaining notes are on the crystal's structure and ground state.", "Learned potentials relaxed some other structures of this formula and put them higher, and DFT didn't calculate them, so one may still be lower."]}, "run_times": {"this_property": ["Our DFT code, r²SCAN single point with Bader charges (4 atoms, 3,456 k-points): 8 s on 4 vCPUs (AMD EPYC)."]}}